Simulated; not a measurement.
{"formula": "SrAs3", "space_group": "C2/m", "property": "surface energy and work function", "of": {"face": "(0 0 1)", "termination": "Sr, with As at 0.66 Å beneath it as cut"}, "method": {"name": "r²SCAN+rVV10 on a slab", "program": "dft", "known_error": "In our r²SCAN tests, work functions were 0.2 eV too low on average and up to 0.7 (37 faces of 16 crystals), and five elements' mean surface energies within 21% of measurement; compounds' are untested."}, "notes": ["The surface stress is rough: in our test on one face of a metal, it went from 0.8 to 1.9 N/m with the mesh and the thickness.", "The cut breaks 16.3 Sr–As (3.28 to 3.38 Å) bonds per nm², for the two new faces together.", "The slab is bare and stoichiometric. A learned potential (PET-OMat) chose its cut and starting positions, from which r²SCAN+rVV10 relaxed it. A reconstruction may have been missed, and no other thickness was tried."], "values": {"surface_energy_J_per_m2": 0.55, "work_function_eV": 2.67, "tensile_surface_stress_averaged_over_directions_N_per_m": -0.2, "outer_atoms_move_out_from_slab_middle_A": {"Sr": -0.32}}, "structure": {"cell": {"a": 9.61, "b": 7.674, "c": 5.88, "beta": 112.77}, "sites": [["Sr", "4i", 0.1634, 0, 0.3344], ["As", "4i", 0.4962, 0, 0.7873], ["As", "8j", 0.1387, 0.2324, 0.8059]], "relaxed_in": "r²SCAN+rVV10", "starting_structure": "a calculated one from the Materials Project", "slab": {"atoms": 24, "thickness_A": 16.3, "surface_cell": {"a": 6.15, "b": 6.15, "gamma": 102.8}}}, "ground_state": {"method": "r²SCAN+rVV10", "program": "dft", "energy_above_hull_meV_per_atom": 0, "magnetic_order": "none"}, "run_times": {"this_property": ["The learned potential PET-OMat, first guess at the structure, which DFT may not use (8 atoms): 10 s on 4 vCPUs (Intel Xeon).", "The learned potential PET-OMat, screening and relaxations of candidate slabs, 3 runs (at most 112 atoms): from 48 s (1 face) to 3.9 min (12 faces) on 16 vCPUs (AMD EPYC), summing to 5.8 min.", "r²SCAN+rVV10 relaxation in a fixed cell, 6 runs (cell with vacuum): from 44 s (24 atoms, 36 k-points, 7 steps) to 3.5 min (48 atoms, 18 k-points, 7 steps) on 16 vCPUs (AMD EPYC), summing to 11 min.", "r²SCAN+rVV10 single point, 10 runs: from 14 s (8 atoms, 972 k-points) to 2.1 min (24 atoms, 90 k-points, cell with vacuum) on 16 vCPUs (AMD EPYC), summing to 11 min.", "r²SCAN+rVV10 single point with band energies, 2 runs (24 atoms, cell with vacuum): 2.4 min (72 k-points, bands at 20 k-points) and 2.8 min (90 k-points, bands at 29 k-points) on 16 vCPUs (AMD EPYC).", "Together these used 8.9 vCPU-hours.", "These runs were for 6 cuts of its faces together."]}}